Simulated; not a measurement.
{"material": "amorphous SiO₂/largely crystalline HfO₂ with an oxide layer of 50% La and 50% Tm", "family": "dipole layers between amorphous silica and largely crystalline hafnia", "design": {"dopant": "La", "codopant": "Tm", "share": 50}, "added_cations_1e14_per_cm2": {"La": 3.63, "Tm": 3.63}, "method": "Learned potentials made this structure. NEP89 quenched the two films, and PET-MAD relaxed them, and then, with every mass set to 25 u, melted the middle of the stack at 5000 K, held it at 3200 K for 4.5 ps, cooled it to 1400 K in 9 ps and then to 100 K, and relaxed it. r²SCAN in our DFT code at 500 eV (PAW, Γ point, dipole correction) then relaxed it for up to 12 steps, towards 0.12 eV/Å. Atoms tagged 0 stayed where the potentials put them, and those tagged 2 moved as one body. The undoped stacks' and crystalline oxides' values were calculated beforehand in our DFT code, with the same PAW files. A threshold shift is the vacuum step of a blank, which is the same stack with a layer of HfO₂, less this stack's. The learned potential is poor for open 4f shells, so it melted Lu in place of Tm, and only the DFT relaxation tells the two apart. There Tm is trivalent, with its 4f electrons held in the core, so their levels are left out of the gap.", "check_against_measurements": "This method missed its check: for six elements, differences between mean shifts were 0.32 V off, where 0.25 was allowed and predicting no change gives 0.44. That supports a large change's direction, and not its size. The other quantities are unchecked. No measured shift was compared for Tm.", "limits": "There is no silicon channel, gate metal or fixed charge, and the layer was put at the interface by hand. The potentials have no explicit long-range electrostatics. PET-MAD's energies favour large dipoles more than r²SCAN's do, so it probably exaggerates differences between layers. The slab's free faces can set its gap. The melt's height is fixed by an assumed volume for each oxide, which the added thickness mostly repeats.", "note": "This is one small glass. Its step scatters from glass to glass by 0.6 to 1.2 V, depending on the layer, so only the mean of many is a prediction. A state's shares are as our DFT code divides it among the atoms, and another division would give other shares.", "caution": "Some of these results are doubtful; see the notes after them.", "zero_of_the_shifts": "The blank only adds HfO₂ to HfO₂, which should shift nothing, yet its vacuum step lies 0.26 ± 0.05 V from that of the stack with no layer, for an unknown cause. So the zero of these shifts is unsure by about that much, and those from the blank were mostly more negative than the measured ones.", "threshold_shift_of_all_cells_V": {"mean": -0.441, "standard_error": 0.075, "cells": 128, "mean_from_the_stack_with_no_layer": -0.177}, "r2SCAN": {"vacuum_step_hafnia_less_silica_eV": -1.785, "slab_gap_eV": 3.924, "highest_filled_state_shares": {"O": 0.96, "Si": 0.0, "Hf": 0.03, "La": 0.01, "Tm": 0.0}, "lowest_empty_state_shares": {"O": 0.4, "Si": 0.0, "Hf": 0.59, "La": 0.0, "Tm": 0.0}, "threshold_shift_V": -0.159, "largest_force_left_eV_per_angstrom": 2.766, "dopants": {"La": {"effective_coordination_number": 5.73, "oxygen_bond_angstrom": 2.455, "share_of_its_oxygens_on_Si": 0.6, "share_of_its_oxygens_on_Hf": 0.45}, "Tm": {"effective_coordination_number": 4.75, "oxygen_bond_angstrom": 2.2, "share_of_its_oxygens_on_Si": 0.5, "share_of_its_oxygens_on_Hf": 0.44}}, "Si_O_Si_bridges": 41, "oxygens_on_one_Si": 14, "O_O_bonds": 0}, "structure_from_the_learned_potentials": {"cell_angstrom": [10.5, 10.5, 29.0], "elements": "O O O O O Si Si O Si Si Si Si O O O O O O Si O O O Si O Si Si O Si Si O O O O O O Si O O O O Si O O O O Si Si Si O O O Si Si Si O O O O O O O Si O O O Si O O Si Si O O Hf Hf O Hf Hf O Hf O O O O O Hf O O O O Hf O O Hf Hf Hf Hf Hf O Hf O O Hf Hf O O O O O O O O Hf O O Hf O Hf O O O O O Hf O O Hf O O O O O Hf O O O O Hf O Hf O O O Hf O O La O La Tm La Tm O Tm O O O Tm O O La O O O O", "tags": "11100010101011010011110001001100010111001110101101010011110111000111000021212112221112111112212111112221211122222222222121111112212221112112122211111111111111111111", "positions_angstrom": [[8.119, 0.606, 10.159], [1.217, 8.005, 9.445], [9.301, 8.925, 10.366], [3.056, 2.138, 5.166], [9.836, 2.84, 7.459], [6.588, 8.017, 8.415], [9.368, 7.679, 11.454], [6.633, 6.939, 7.211], [2.798, 8.243, 9.198], [5.746, 5.693, 6.723], [5.232, 3.542, 11.199], [9.728, 3.36, 5.904], [9.595, 2.329, 11.6], [0.614, 10.319, 14.321], [7.892, 8.933, 8.261], [1.392, 1.132, 12.14], [4.562, 0.267, 6.333], [6.863, 2.815, 7.399], [6.681, 6.036, 12.26], [8.589, 9.859, 15.188], [2.627, 5.378, 13.143], [6.261, 7.585, 9.945], [1.737, 2.535, 5.999], [1.404, 1.349, 7.076], [3.181, 6.99, 6.579], [0.738, 6.468, 9.743], [0.522, 5.616, 8.408], [4.098, 9.515, 7.2], [9.495, 0.21, 14.176], [2.49, 1.831, 14.576], [2.936, 9.624, 8.351], [5.341, 8.984, 8.089], [10.031, 4.957, 6.029], [0.187, 7.915, 15.971], [1.696, 6.51, 6.178], [0.679, 2.195, 11.145], [3.706, 8.272, 10.528], [7.93, 7.059, 12.037], [3.284, 7.019, 8.213], [5.412, 4.876, 8.085], [1.903, 0.67, 13.627], [0.619, 1.719, 9.584], [7.285, 1.724, 12.557], [1.871, 3.975, 6.768], [3.935, 4.49, 10.99], [6.883, 3.196, 5.804], [2.489, 4.815, 11.648], [10.2, 8.773, 17.257], [3.531, 8.483, 6.077], [1.407, 3.596, 11.437], [0.426, 2.668, 5.044], [5.221, 8.193, 11.095], [5.512, 3.273, 8.199], [0.095, 1.511, 8.031], [9.842, 6.419, 10.533], [10.35, 7.891, 12.703], [1.927, 5.959, 10.67], [9.234, 5.359, 15.085], [6.562, 4.777, 5.674], [5.66, 9.501, 11.871], [9.121, 10.446, 12.61], [8.757, 9.946, 9.185], [9.449, 0.382, 7.933], [4.343, 6.039, 5.999], [8.344, 2.953, 5.196], [8.449, 1.101, 11.672], [5.557, 2.846, 9.753], [5.273, 6.902, 12.172], [0.892, 5.282, 6.869], [4.426, 1.811, 5.957], [4.299, 2.592, 7.38], [5.72, 2.302, 5.109], [7.361, 1.719, 23.526], [7.231, 5.376, 19.482], [2.108, 0.576, 23.946], [0.151, 3.345, 19.619], [3.86, 1.726, 23.526], [2.086, 4.175, 20.29], [4.422, 8.342, 16.489], [2.105, 5.829, 23.954], [0.358, 2.979, 21.947], [9.108, 8.269, 23.895], [7.291, 0.416, 18.711], [3.096, 7.537, 15.162], [3.768, 8.389, 19.758], [5.613, 0.575, 23.949], [3.682, 9.728, 18.2], [5.548, 9.418, 20.306], [8.688, 8.314, 17.602], [7.296, 8.547, 19.422], [6.071, 6.938, 19.759], [0.356, 5.504, 22.139], [3.856, 6.979, 23.523], [0.137, 7.262, 20.082], [9.109, 9.637, 22.417], [3.543, 2.657, 19.878], [6.079, 3.825, 16.778], [5.689, 7.354, 15.377], [7.159, 2.104, 19.982], [9.539, 1.605, 19.698], [9.106, 5.827, 23.956], [0.357, 1.722, 23.527], [5.609, 9.64, 22.421], [3.769, 7.087, 18.088], [5.608, 5.831, 23.953], [1.758, 1.748, 19.45], [1.974, 4.951, 16.718], [2.245, 6.926, 20.146], [7.36, 0.254, 22.128], [5.607, 3.018, 23.901], [9.109, 3.014, 23.909], [2.107, 9.643, 22.417], [2.105, 8.27, 23.889], [0.357, 8.23, 21.936], [7.359, 6.976, 23.526], [0.357, 0.257, 22.131], [9.108, 4.386, 22.434], [7.367, 2.977, 21.948], [5.604, 8.272, 23.895], [6.544, 4.613, 11.451], [3.859, 8.231, 21.937], [5.193, 1.539, 19.685], [0.441, 0.032, 19.518], [7.273, 2.954, 15.564], [0.428, 5.56, 18.871], [5.363, 0.276, 17.875], [6.718, 5.546, 13.797], [7.363, 8.226, 21.939], [3.857, 5.504, 22.14], [4.89, 2.095, 16.98], [3.861, 0.257, 22.133], [5.608, 4.392, 22.431], [2.11, 3.017, 23.901], [10.456, 10.405, 17.492], [2.101, 9.62, 20.356], [9.354, 9.393, 20.27], [0.356, 6.978, 23.523], [8.938, 4.2, 20.315], [2.562, 5.556, 18.616], [9.107, 0.571, 23.947], [7.33, 3.092, 18.339], [7.36, 5.503, 22.14], [2.105, 4.39, 22.43], [3.86, 2.979, 21.944], [9.509, 1.773, 14.623], [7.914, 7.351, 15.451], [0.656, 8.4, 18.551], [5.218, 0.568, 13.465], [1.386, 8.247, 14.115], [8.77, 1.543, 16.943], [3.085, 3.128, 16.174], [2.9, 9.91, 13.473], [4.37, 6.053, 14.214], [4.86, 2.544, 12.385], [4.583, 4.41, 15.546], [7.064, 5.493, 17.473], [10.429, 5.208, 16.761], [5.01, 10.182, 15.873], [3.769, 3.919, 18.36], [8.38, 3.672, 13.675], [8.672, 6.848, 19.833], [5.865, 4.058, 20.331], [10.3, 3.264, 17.623], [6.115, 8.774, 17.765]]}, "structure_after_r2SCAN": {"cell_angstrom": [10.5, 10.5, 29.0], "elements": "O O O O O Si Si O Si Si Si Si O O O O O O Si O O O Si O Si Si O Si Si O O O O O O Si O O O O Si O O O O Si Si Si O O O Si Si Si O O O O O O O Si O O O Si O O Si Si O O Hf Hf O Hf Hf O Hf O O O O O Hf O O O O Hf O O Hf Hf Hf Hf Hf O Hf O O Hf Hf O O O O O O O O Hf O O Hf O Hf O O O O O Hf O O Hf O O O O O Hf O O O O Hf O Hf O O O Hf O O La O La Tm La Tm O Tm O O O Tm O O La O O O O", "tags": "11100010101011010011110001001100010111001110101101010011110111000111000021212112221112111112212111112221211122222222222121111112212221112112122211111111111111111111", "positions_angstrom": [[8.05, 0.604, 10.06], [1.184, 8.03, 9.391], [9.372, 8.991, 10.284], [3.056, 2.138, 5.166], [9.836, 2.84, 7.459], [6.588, 8.017, 8.415], [9.335, 7.743, 11.351], [6.633, 6.939, 7.211], [2.774, 8.242, 9.182], [5.746, 5.693, 6.723], [5.22, 3.732, 11.102], [9.728, 3.36, 5.904], [9.587, 2.278, 11.533], [0.779, 10.062, 14.027], [7.892, 8.933, 8.261], [1.457, 1.079, 11.992], [4.562, 0.267, 6.333], [6.863, 2.815, 7.399], [6.685, 6.114, 12.044], [8.817, 9.676, 14.964], [2.575, 5.567, 13.074], [6.23, 7.596, 9.943], [1.737, 2.535, 5.999], [1.404, 1.349, 7.076], [3.181, 6.99, 6.579], [0.638, 6.524, 9.697], [0.522, 5.616, 8.408], [4.098, 9.515, 7.2], [9.692, 0.018, 13.924], [2.695, 1.544, 14.37], [2.936, 9.624, 8.351], [5.341, 8.984, 8.089], [10.031, 4.957, 6.029], [0.477, 7.591, 15.514], [1.696, 6.51, 6.178], [0.686, 2.196, 11.116], [3.652, 8.252, 10.535], [7.897, 7.217, 12.013], [3.284, 7.019, 8.213], [5.412, 4.876, 8.085], [2.03, 0.442, 13.382], [0.645, 1.763, 9.552], [7.283, 1.575, 12.45], [1.871, 3.975, 6.768], [3.824, 4.555, 10.904], [6.883, 3.196, 5.804], [2.406, 4.877, 11.616], [10.55, 8.477, 16.801], [3.531, 8.483, 6.077], [1.374, 3.603, 11.501], [0.426, 2.668, 5.044], [5.181, 8.241, 11.085], [5.512, 3.273, 8.199], [0.095, 1.511, 8.031], [9.679, 6.492, 10.361], [10.365, 7.811, 12.559], [1.747, 6.015, 10.71], [9.273, 5.14, 14.866], [6.562, 4.777, 5.674], [5.664, 9.575, 11.775], [9.187, 10.335, 12.396], [8.751, 9.963, 9.131], [9.449, 0.382, 7.933], [4.343, 6.039, 5.999], [8.344, 2.953, 5.196], [8.466, 1.027, 11.556], [5.479, 2.846, 9.752], [5.268, 6.961, 12.169], [0.892, 5.282, 6.869], [4.426, 1.811, 5.957], [4.299, 2.592, 7.38], [5.72, 2.302, 5.109], [7.723, 1.434, 23.094], [7.505, 5.148, 19.206], [2.47, 0.29, 23.513], [0.578, 3.112, 19.176], [4.222, 1.441, 23.093], [2.506, 3.895, 19.816], [4.71, 8.267, 16.152], [2.467, 5.544, 23.521], [0.72, 2.694, 21.514], [9.47, 7.984, 23.462], [7.764, -0.025, 18.501], [3.388, 7.433, 14.908], [4.152, 8.066, 19.382], [5.975, 0.29, 23.516], [4.009, 9.474, 17.912], [5.89, 9.188, 19.845], [9.065, 7.948, 17.2], [7.709, 8.29, 18.995], [6.372, 6.74, 19.384], [0.718, 5.219, 21.706], [4.218, 6.694, 23.091], [0.453, 7.088, 19.648], [9.471, 9.352, 21.984], [4.187, 2.534, 19.27], [6.106, 3.506, 16.733], [5.905, 7.039, 15.219], [7.764, 1.69, 19.682], [9.979, 1.319, 19.267], [9.468, 5.542, 23.524], [0.72, 1.437, 23.094], [5.972, 9.355, 21.988], [4.069, 6.923, 17.674], [5.97, 5.546, 23.52], [2.222, 1.578, 18.812], [2.227, 4.736, 16.369], [2.559, 6.696, 19.791], [7.723, -0.031, 21.696], [5.97, 2.732, 23.468], [9.471, 2.729, 23.476], [2.469, 9.358, 21.984], [2.467, 7.985, 23.457], [0.719, 7.945, 21.504], [7.721, 6.691, 23.093], [0.719, -0.028, 21.698], [9.47, 4.101, 22.001], [7.73, 2.692, 21.515], [5.966, 7.986, 23.463], [6.486, 4.846, 11.047], [4.221, 7.946, 21.505], [5.759, 1.246, 19.657], [0.927, -0.187, 18.998], [7.15, 2.478, 15.386], [0.709, 5.307, 18.53], [5.713, -0.02, 17.848], [6.786, 5.412, 13.496], [7.725, 7.941, 21.506], [4.219, 5.218, 21.708], [4.663, 1.852, 17.467], [4.224, -0.028, 21.7], [5.97, 4.106, 21.998], [2.472, 2.731, 23.468], [10.786, 10.112, 17.025], [2.442, 9.351, 19.936], [9.824, 9.083, 19.804], [0.718, 6.693, 23.09], [9.259, 3.839, 19.877], [2.858, 5.427, 18.231], [9.469, 0.285, 23.514], [7.556, 2.597, 17.992], [7.722, 5.218, 21.707], [2.467, 4.104, 21.997], [4.222, 2.694, 21.511], [9.695, 1.591, 14.352], [8.137, 7.244, 14.972], [1.074, 8.098, 18.042], [5.26, 0.69, 13.378], [1.723, 7.897, 13.667], [9.028, 1.287, 16.606], [3.075, 2.763, 16.087], [3.059, 9.736, 13.139], [4.532, 5.71, 14.154], [5.073, 2.959, 12.482], [4.691, 3.866, 15.311], [7.223, 5.071, 17.238], [10.663, 5.077, 16.418], [5.338, 10.202, 15.689], [4.352, 4.14, 18.024], [8.246, 3.484, 13.587], [8.993, 6.575, 19.46], [6.091, 3.866, 19.933], [10.647, 3.038, 17.182], [6.47, 8.558, 17.378]]}, "notes_on_the_results": {"known_limit": "Where our DFT code holds a lanthanide's 4f shell in the core, it uses pslibrary's PAW files with an added f projector. That projector was set by agreement with VASP, so a repeat in VASP isn't wholly independent. "}, "run_times": ["melt and quench of 2 cells with the learned potential PET-MAD, 64 runs (164 atoms): 2,121 to 5,505 s each on 4 vCPUs (AMD EPYC, Intel Xeon).", "r²SCAN relaxation in our DFT code, 128 runs (164 atoms): 119 to 1,366 s each on 16 vCPUs (AMD EPYC, Intel Xeon).", "HSE06 single point in our DFT code, 4 runs (164 atoms): 464 to 1,400 s each on 16 vCPUs (AMD EPYC, Intel Xeon)."]}